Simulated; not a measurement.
{"formula": "CaLa2Ga6", "space_group": "P6/mmm", "property": "plasma frequency and Fermi velocity", "method": {"name": "r²SCAN", "program": "The DFT code and BoltzTraP2 26.3.1", "known_error": "In our tests on 28 metals, its plasma frequencies missed the measured ones by 13% in the median and were mostly too high, most of all in the magnets Fe and FeSn, at 1.7 and 2.6 times the measured."}, "notes": ["BoltzTraP2 interpolated the bands from 231 irreducible k-points. The sums over the Fermi surface are at 300 K, without spin–orbit coupling. The plasma frequency is Drude's, unscreened. All electrons are taken to have one mean free path λ, which isn't calculated. Correlations that make electrons heavier are left out."], "structure": {"cell": {"a": 7.406, "c": 4.477}, "sites": [["Ca", "1a", 0, 0, 0], ["La", "2c", "1/3", "2/3", 0], ["Ga", "6k", 0.3332, 0, 0.5]], "relaxed_in": "r²SCAN", "starting_structure": "a calculated one from the Alexandria database"}, "values": {"plasma_frequency_eV": 3.15, "rms_fermi_velocity_1e5_m_per_s": 4.47, "resistivity_times_mean_free_path_1e-16_ohm_m2": 24.0, "lowest_plasma_frequency_eV": 3.13, "highest_plasma_frequency_eV": 3.16, "resistivity_times_mean_free_path_along_best_axis_1e-16_ohm_m2": 19.8, "resistivity_times_mean_free_path_along_worst_axis_1e-16_ohm_m2": 26.8}, "ground_state": {"method": "r²SCAN", "program": "dft", "energy_above_hull_meV_per_atom": 11, "magnetic_order": "none"}, "notes_on_the_results": {"notes": ["The plasma frequency is 3.16 eV in the ab plane and 3.13 along c, with a root mean square of 3.15. On their own k-mesh, these sums have 0.45 states per eV and atom at the Fermi level.", "The resistivity times λ is 26.8 × 10⁻¹⁶ Ω m² in the ab plane and 19.8 along c, with a harmonic mean of 24.0."]}, "run_times": {"this_property": ["r²SCAN single point with band energies, 2 runs (9 atoms, 243 k-points): 20 s (bands at 48 k-points) and 23 s (bands at 96 k-points) on 4 vCPUs (AMD EPYC).", "r²SCAN single point with band energies, 3 runs (9 atoms, 243 k-points): from 13 s (bands at 231 k-points) to 24 s (bands at 320 k-points) on 16 vCPUs (AMD EPYC), summing to 58 s.", "BoltzTraP2, band interpolation and Boltzmann transport, 3 runs (9 atoms, 8 bands): from 4 s (48 irreducible k-points) to 5 s (231 irreducible k-points) on 4 vCPUs (AMD EPYC), summing to 14 s.", "Together these used 19 vCPU-minutes."]}}